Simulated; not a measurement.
{"formula": "Ir2ZnGa2", "space_group": "P4/mbm", "property": "orbital make-up of the electronic states", "method": {"name": "r²SCAN, with Löwdin's projections of the states", "program": "our DFT code", "known_error": "In our tests on 61 crystals, our DFT code and VASP agreed within 0.05 eV on a centre and 1 point on a share nine times in ten, but another choice of orbitals often changes a share by 10 to 60% of itself, and typically moves a centre by 0.1 eV, or by 0.3 for an early metal's d and 0.7 for a metal's p."}, "notes": ["Our DFT code projects the states on free atoms' orbitals, made orthogonal by Löwdin's method, and our own script averages over energy, so counts and shares are approximate.", "A shell's centre is the mean energy of the middle 80% of its filled states, over all its element's atoms, and its marks are the means around their 10% and 90% points. Its count includes its share of the bonds, so a formally empty shell has one too.", "In our tests against measurement (in arXiv:1505.05245 and arXiv:2007.11150), r²SCAN put the d states of Zn and Cd 1.6 to 3.2 eV too high.", "Energies are from the Fermi level, and states are counted down to −12 eV, or −17 for Zn 3d, Ga 4s and Ga 4p. A shell may have gaps between its marks, so its centre is a mean and needn't be a level. Weight in a distant band can pull a mark far out, and the centre too.", "Densities of states are of both spins, and are converged to about 5%, except beside narrow peaks and in dips. Those at the Fermi level are averaged over about 0.1 eV, so beside a steep edge they take in its tail.", "The rest of the states lies in shells that aren't named, such as most elements' outer s, or in no orbital, as between the atoms. Most metals' empty p shells aren't projected on, so their neighbours' counts and shares take in part of that weight.", "These states are calculated without spin–orbit coupling, which would split Ir 5d."], "structure": {"cell": {"a": 7.093, "c": 2.955}, "sites": [["Ir", "4g", 0.1533, 0.6533, 0], ["Zn", "2a", 0, 0, 0], ["Ga", "4h", 0.3545, 0.8545, 0.5]], "relaxed_in": "r²SCAN", "starting_structure": "a calculated one from the Alexandria database"}, "values": {"filled_shells": {"Ir 5d": {"electrons_per_atom": 8.2, "centre_eV": -2.98, "lower_mark_eV": -5.6, "upper_mark_eV": -1.2}, "Zn 3d": {"electrons_per_atom": 10.0, "centre_eV": -7.53, "lower_mark_eV": -7.9, "upper_mark_eV": -7.0}, "Ga 4s": {"electrons_per_atom": 1.1, "centre_eV": -7.71, "lower_mark_eV": -10.4, "upper_mark_eV": -3.9}, "Ga 4p": {"electrons_per_atom": 2.3, "centre_eV": -4.53, "lower_mark_eV": -8.6, "upper_mark_eV": -1.3}}, "states_at_the_fermi_level_per_eV_per_atom": 0.26, "mean_states_per_eV_per_atom_in_ranges_from_the_fermi_level": {"−1.5 to 0 eV": 0.46, "−0.3 to 0 eV": 0.29, "0 to 0.3 eV": 0.26, "0 to 1.5 eV": 0.27}, "shares_at_the_fermi_level_percent": {"Ir 5d": 53, "Ga 4p": 25, "Ga 4s": 3, "Zn 3d": 1, "the rest": 18}, "states_at_the_fermi_level_per_eV_per_atom_of_its_element": {"Ir 5d": 0.35, "Zn 3d": 0.007, "Ga 4s": 0.018, "Ga 4p": 0.16}}, "ground_state": {"method": "r²SCAN", "program": "our DFT code", "energy_above_hull_meV_per_atom": 66, "magnetic_order": "none"}, "notes_on_the_results": {"notes": ["Within 1.5 eV of the Fermi level the density of states, per eV and atom and averaged over about 0.1 eV, is highest (1.09) at the lower end of that range. Within 1.5 eV of the Fermi level it is lowest (0.19) at +0.70 eV."]}, "run_times": {"this_property": ["Our DFT code, r²SCAN single point with density of states (10 atoms, 300 k-points, 2,200-point k-mesh for the density of states): 19 s on 16 vCPUs (AMD EPYC)."]}}